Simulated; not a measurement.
{"formula": "Ca2Ga2Al5", "space_group": "P4/mmm", "property": "orbital make-up of the electronic states", "method": {"name": "r²SCAN, with Löwdin's projections of the states", "program": "our DFT code", "known_error": "In our tests on 61 crystals, our DFT code and VASP agreed within 0.05 eV on a centre and 1 point on a share nine times in ten, but another choice of orbitals often changes a share by 10 to 60% of itself, and typically moves a centre by 0.1 eV, or by 0.3 for an early metal's d and 0.7 for a metal's p."}, "notes": ["Our DFT code projects the states on free atoms' orbitals, made orthogonal by Löwdin's method, and our own script averages over energy, so counts and shares are approximate.", "A shell's centre is the mean energy of the middle 80% of its filled states, over all its element's atoms, and its marks are the means around their 10% and 90% points. Its count includes its share of the bonds, so a formally empty shell has one too.", "Energies are from the Fermi level, and states are counted down to −17 eV. A shell may have gaps between its marks, so its centre is a mean and needn't be a level. Weight in a distant band can pull a mark far out, and the centre too.", "Densities of states are of both spins, and are converged to about 5%, except beside narrow peaks and in dips. Those at the Fermi level are averaged over about 0.1 eV, so beside a steep edge they take in its tail.", "The rest of the states lies in shells that aren't named, such as most elements' outer s, or in no orbital, as between the atoms. Most metals' empty p shells aren't projected on, so their neighbours' counts and shares take in part of that weight.", "The empty d shell of Ca is projected on for the shares, and not for the counts.", "The d shell of Ca is wide enough to take in part of the neighbours' states, so its weight at the Fermi level can be too high."], "values": {"filled_shells": {"Ga 4s": {"electrons_per_atom": 1.1, "centre_eV": -7.01, "lower_mark_eV": -9.5, "upper_mark_eV": -2.8}, "Ga 4p": {"electrons_per_atom": 2.6, "centre_eV": -3.15, "lower_mark_eV": -7.0, "upper_mark_eV": -0.7}, "Al 3p": {"electrons_per_atom": 2.2, "centre_eV": -3.12, "lower_mark_eV": -7.6, "upper_mark_eV": -0.7}}, "states_at_the_fermi_level_per_eV_per_atom": 0.31, "mean_states_per_eV_per_atom_in_ranges_from_the_fermi_level": {"−1.5 to 0 eV": 0.4, "−0.3 to 0 eV": 0.32, "0 to 0.3 eV": 0.32, "0 to 1.5 eV": 0.33}, "shares_at_the_fermi_level_percent": {"Al 3p": 40, "Ca 3d": 26, "Ga 4p": 18, "Ga 4s": 3, "the rest": 14}, "states_at_the_fermi_level_per_eV_per_atom_of_its_element": {"Ca 3d": 0.36, "Ga 4s": 0.036, "Ga 4p": 0.25, "Al 3p": 0.22}}, "structure": {"cell": {"a": 4.172, "c": 10.199}, "sites": [["Ca", "1a", 0, 0, 0], ["Ca", "1b", 0, 0, 0.5], ["Ga", "2h", 0.5, 0.5, 0.3801], ["Al", "1c", 0.5, 0.5, 0], ["Al", "4i", 0, 0.5, 0.2223]], "relaxed_in": "r²SCAN", "starting_structure": "a calculated one from the Alexandria database"}, "ground_state": {"method": "r²SCAN", "program": "our DFT code", "energy_above_hull_meV_per_atom": 86, "magnetic_order": "none"}, "notes_on_the_results": {"notes": ["Within 1.5 eV of the Fermi level the density of states, per eV and atom and averaged over about 0.1 eV, is highest (0.55) at −1.40 eV. Within 1.5 eV of the Fermi level it is lowest (0.27) at +0.45 eV."]}, "run_times": {"this_property": ["Our DFT code, r²SCAN single point with density of states, 2 runs (9 atoms, 324 k-points, 1,792-point k-mesh for the density of states): 7 to 10 s each on 16 vCPUs (AMD EPYC).", "Of these, the runs added for the analysis of the shells (methods run: r²SCAN) used 2.7 vCPU-minutes.", "Of these, the runs added for the analysis of the Fermi level (methods run: r²SCAN) used 1.9 vCPU-minutes.", "A calculation may also rest on runs that weren't added for it."]}}